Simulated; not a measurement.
{"formula": "Zn2SnO4", "space_group": "Cmmm", "property": "point defect", "of": {"defect": "Al on Zn's site"}, "method": {"name": "r²SCAN supercell at one k-point, searched from several starting structures in PBEsol, relaxed in VASP, given its energies by single points in our DFT code, corrected for its size, and set against HSE06's band edges", "program": "VASP 6.6.1 for the supercells' structures, with our DFT code for their energies, our DFT code for the band edges and the permittivity, and pydefect 0.10.1 for the correction", "known_error": "Twenty donors' levels were 0.15 eV from measured ones on average, but the seven deeper than 0.1 eV were 0.4 off and the worst 1.4; formation energies were 0.5 eV off for Schottky and Frenkel pairs, nearly all in halides, and a like calculation of neutral oxygen vacancies was 0.8 eV off. All those tests but the oxygen vacancies' had VASP's energies for the supercells, and not our DFT code's. The cells weren't relaxed again in our DFT code, which would usually change the energies only slightly."}, "notes": ["Charges from +1 to −1 were calculated, in a supercell of 63 atoms whose images lie 9.5 Å apart. There, at one mean-value k-point, away from Γ, VASP relaxed ten defect structures with PBEsol, and then, with r²SCAN, the best at each charge that the defect held. A relaxation stops, often at its first step in the second functional, once it is predicted to gain under 4 meV more in the first or 8 meV in the second, and that gain is counted. One that runs out of steps may have up to 50 meV left. The size correction (after Kumagai and Oba) uses a static permittivity of 9 to 41 by axis.", "The remaining notes are on the crystal's structure and ground state.", "The gap of an oxide of Zn, Cd, In or tetravalent Sn in r²SCAN is often half the real one."], "caution": "Some of these results are doubtful; see the notes after them.", "structure": {"cell": {"a": 5.701, "b": 8.912, "c": 3.222}, "sites": [["Zn", "4i", 0, 0.163, 0], ["Sn", "2c", 0.5, 0, 0.5], ["O", "4g", 0.2533, 0, 0], ["O", "4j", 0, 0.2759, 0.5]], "relaxed_in": "r²SCAN", "starting_structure": "a guess, made by putting other elements into another crystal's structure, and relaxing or resizing it with learned potentials"}, "values": {"host_band_gap_eV": 2.48, "stable_charges": [1, 0], "further_charges_may_be_stable": true, "transition_levels": [{"charges": "+1/0", "above_valence_band_eV": 2.47, "below_conduction_band_eV": 0.01, "kind": "shallow donor"}], "formation_energy_with_fermi_level_at_valence_band_top_eV": {"+1": -2.01, "0": 0.46}, "formation_energy_with_fermi_level_in_mid_gap_eV": -0.77, "growth_for_these_energies": {"favours_the_defect": "most", "chemical_potentials_from_elements_at_0_K_eV": {"Al": -4.3, "Zn": -0.47}, "in_equilibrium_with": ["the phases into which the crystal would decompose, in its place", "elemental Sn", "solid SnO₂ from the Materials Project", "solid ZnO from the Materials Project", "solid ZnAl₂O₄ from the Materials Project"]}}, "ground_state": {"method": "r²SCAN", "program": "our DFT code", "energy_above_hull_meV_per_atom": 51, "magnetic_order": "none"}, "notes_on_the_results": {"notes": ["Aligned by the mean electrostatic potential, HSE06's valence-band top lies 0.89 eV below r²SCAN's, and its conduction-band bottom 0.27 eV above r²SCAN's, whose gap is 1.33 eV with the supercell's settings. These values leave out spin–orbit coupling, which hardly changes the ground state's gap. Unless it is said below, a deep level stays put while those edges move, so its depth changes by that edge's shift.", "The formation energies and levels are from single points in our DFT code with r²SCAN, at the same k-point, on the structures that VASP relaxed: the perfect cell's and the defect's at a charge of +1. The elements' energies are our DFT code's too, as the chemical potentials are. The structures, the spins, the orbitals that decide which states count and the band masses are VASP's. So are r²SCAN's own gap and band edges above.", "The level (+1/0) is shallow: no deeper state of its electron was found by a search that began in PBEsol, and a hydrogen-like model with a calculated band mass of 0.21 free-electron masses binds it by roughly 0.012 eV.", "At a charge of +1, it has 4 O at 1.76 to 1.84 Å, where Zn had 4 O at 1.90 to 2.05 Å.", "These energies put the crystal 51 meV per atom above its competing phases of other formulas, so it is taken as level with them, which narrows the chemical potentials' range or fixes them.", "At a charge of −1 the extra electrons spread widely from each of the search's usual starting structures that settled in PBEsol, whose conduction band lies too low. So four distorted starting structures were relaxed again at a k-point where that band lies 1.27 eV higher. None gave a settled structure with those electrons localised in the gap. A DX centre isn't ruled out.", "O₂ is taken as no richer than at 1000 K and 1 bar, and all else is at 0 K. With the Fermi level less than 2.01 eV above the valence-band top its energy is below zero, so it would form until it had pushed the Fermi level back. No growth is in equilibrium with so unstable a crystal. Its own atoms' chemical potentials are on average 0.05 eV higher than those that are used, and one element's may be many times that, which would shift the formation energies, but not the levels.", "Only the nearest neighbours are listed, so longer bonds may be left out. HSE06 often makes so wide a gap too narrow, by a few tenths of an eV or, in the widest, by over 2 eV, so levels may lie further from one edge or both than is given, and one just inside the true gap may be missed. The edges' error also passes into the formation energies of charged states, and of those with a shallow or localised carrier.", "The remaining notes are on the crystal's structure and ground state.", "Another structure of this formula, one from the Materials Project in space group Imma, lies 32 meV per atom below the crystal."]}, "run_times": {"this_property": ["Our DFT code, r²SCAN single point (7 atoms, 120 k-points): 4 s on 4 vCPUs (AMD EPYC).", "Our DFT code, HSE06 single point with band energies (7 atoms, 225 k-points, bands at 3 k-points): 39 s on 16 vCPUs (AMD EPYC).", "Our DFT code, r²SCAN single point with band energies (7 atoms, 250 k-points, bands at 4 k-points): 6 s on 4 vCPUs (AMD EPYC).", "Our DFT code, r²SCAN DFPT Γ-point phonons, permittivity and Born charges with their ground state (7 atoms, 288 k-points, further k-points of its own for the field's response): 37 s on 16 vCPUs (AMD EPYC).", "pydefect, finite-size charge corrections, 9 runs: 2 to 3 s each on 4 vCPUs (AMD EPYC), summing to 23 s.", "Our DFT code, r²SCAN single point, 2 runs (63 atoms, 1 k-point): 12 s and 27 s (charged cell) on 4 vCPUs (Intel Xeon).", "Its runs, timed or not, include those on the perfect crystal, and any on an element, but not those behind its hull of competing phases."]}}